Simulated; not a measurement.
{"formula": "TaPCl10", "space_group": "P-1", "property": "electric field gradients and quadrupole couplings", "method": {"name": "r²SCAN+rVV10", "program": "dft", "known_error": "In our tests on 74 crystals, 83 quadrupole couplings of various elements lay typically 10% from the measured ones, and within 25% four times in five, though small ones can be far off."}, "notes": ["The gradients are for atoms at rest. Vzz is the tensor's principal value of largest size. A coupling is the size of eQVzz/h, for the isotope's tabulated quadrupole moment Q (Stone, IAEA, INDC(NDS)-0833, 2021). A site's number counts its element's sites in the structure's order.", "Spin–orbit coupling is left out, which can move the gradients at and beside Ta. In our tests it moved some heavy elements' by next to nothing, and Bi's in Bi₂Se₃ by over half.", "The remaining notes are on the crystal's structure and ground state.", "In a crystal of molecules, the gap in r²SCAN+rVV10 was typically 35 to 45% narrower than by G₀W₀ in our tests."], "caution": "Some of these results are doubtful; see the notes after them.", "structure": {"cell": {"a": 6.781, "b": 7.129, "c": 13.305, "alpha": 89.87, "beta": 87.83, "gamma": 105.67}, "sites": [["Ta", "1a", 0, 0, 0], ["Ta", "1b", 0, 0, 0.5], ["P", "2i", 0.3731, 0.5914, 0.2397], ["Cl", "2i", 0.0886, 0.007, 0.3277], ["Cl", "2i", 0.1202, 0.2783, 0.8948], ["Cl", "2i", 0.1068, 0.5206, 0.3104], ["Cl", "2i", 0.1352, 0.8115, 0.8847], ["Cl", "2i", 0.2445, 0.3024, 0.5197], ["Cl", "2i", 0.2494, 0.8336, 0.5354], ["Cl", "2i", 0.3136, 0.0814, 0.0808], ["Cl", "2i", 0.3364, 0.5858, 0.0954], ["Cl", "2i", 0.476, 0.5946, 0.7236], ["Cl", "2i", 0.4732, 0.1503, 0.7204]], "relaxed_in": "r²SCAN+rVV10", "starting_structure": "a measured one from the Crystallography Open Database"}, "values": {"sites": {"Ta1": {"Vzz_1e21_V_per_m2": -3.61, "asymmetry": 0.74, "isotope": "181Ta", "quadrupole_coupling_size_MHz": 277, "highest_NQR_line_MHz": 55.8}, "Ta2": {"Vzz_1e21_V_per_m2": -4.91, "asymmetry": 0.92, "isotope": "181Ta", "quadrupole_coupling_size_MHz": 376, "highest_NQR_line_MHz": 73.3}, "P": {"Vzz_1e21_V_per_m2": 0.34, "asymmetry": 0.54}, "Cl1": {"Vzz_1e21_V_per_m2": 7.63, "asymmetry": 0.04, "Vzz_axis": "towards a neighbouring Ta", "isotope": "35Cl", "quadrupole_coupling_size_MHz": 15.1, "highest_NQR_line_MHz": 7.54}, "Cl2": {"Vzz_1e21_V_per_m2": 8.71, "asymmetry": 0.02, "Vzz_axis": "towards a neighbouring Ta", "isotope": "35Cl", "quadrupole_coupling_size_MHz": 17.2, "highest_NQR_line_MHz": 8.61}, "Cl3": {"Vzz_1e21_V_per_m2": 32.5, "asymmetry": 0.0, "Vzz_axis": "towards a neighbouring P", "isotope": "35Cl", "quadrupole_coupling_size_MHz": 64.2, "highest_NQR_line_MHz": 32.1}, "Cl4": {"Vzz_1e21_V_per_m2": 8.72, "asymmetry": 0.11, "Vzz_axis": "towards a neighbouring Ta", "isotope": "35Cl", "quadrupole_coupling_size_MHz": 17.2, "highest_NQR_line_MHz": 8.63}, "Cl5": {"Vzz_1e21_V_per_m2": 8.47, "asymmetry": 0.09, "Vzz_axis": "towards a neighbouring Ta", "isotope": "35Cl", "quadrupole_coupling_size_MHz": 16.7, "highest_NQR_line_MHz": 8.38}, "Cl6": {"Vzz_1e21_V_per_m2": 8.77, "asymmetry": 0.07, "Vzz_axis": "towards a neighbouring Ta", "isotope": "35Cl", "quadrupole_coupling_size_MHz": 17.3, "highest_NQR_line_MHz": 8.67}, "Cl7": {"Vzz_1e21_V_per_m2": 8.09, "asymmetry": 0.13, "Vzz_axis": "towards a neighbouring Ta", "isotope": "35Cl", "quadrupole_coupling_size_MHz": 16.0, "highest_NQR_line_MHz": 8.01}, "Cl8": {"Vzz_1e21_V_per_m2": 32.5, "asymmetry": 0.01, "Vzz_axis": "towards a neighbouring P", "isotope": "35Cl", "quadrupole_coupling_size_MHz": 64.2, "highest_NQR_line_MHz": 32.1}, "Cl9": {"Vzz_1e21_V_per_m2": 32.4, "asymmetry": 0.0, "Vzz_axis": "towards a neighbouring P", "isotope": "35Cl", "quadrupole_coupling_size_MHz": 63.9, "highest_NQR_line_MHz": 32.0}, "Cl10": {"Vzz_1e21_V_per_m2": 32.5, "asymmetry": 0.01, "Vzz_axis": "towards a neighbouring P", "isotope": "35Cl", "quadrupole_coupling_size_MHz": 64.2, "highest_NQR_line_MHz": 32.1}}}, "ground_state": {"method": "r²SCAN+rVV10", "program": "dft", "energy_above_hull_meV_per_atom": 0, "magnetic_order": "none"}, "notes_on_the_results": {"notes": ["By Löwdin's projections, Cl10's p orbital along the axis of Vzz holds 1.34 electrons, and the two across it 1.88 each on average; Cl3's p orbital along the axis of Vzz holds 1.34 electrons, and the two across it 1.88 each on average; Cl8's p orbital along the axis of Vzz holds 1.34 electrons, and the two across it 1.88 each on average. These counts move charge from anions to cations, so they compare only between sites with like neighbours, and to about 0.03 electron. In our tests such counts followed large changes of a gradient, but not always those of about 10%.", "Where the asymmetry is near 1, Vzz's sign and axis say little."]}, "run_times": {"this_property": ["r²SCAN+rVV10 single point with electric field gradients (24 atoms, 72 k-points): 28 s on 16 vCPUs (AMD EPYC).", "r²SCAN+rVV10 single point (24 atoms, 72 k-points): 42 s on 16 vCPUs (AMD EPYC).", "Together these used 19 vCPU-minutes."]}}